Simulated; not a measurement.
{"formula": "Ba3CaAu4", "space_group": "P4/mmm", "property": "Mössbauer parameters", "of": {"nucleus": "197Au"}, "method": {"name": "r²SCAN", "program": "dft", "known_error": "Those of linear gold(I) were 11 to 38% too small, and those of square-planar gold(III) up to 1.9 mm/s off, most of all where the measured one is near zero."}, "notes": ["Spin–orbit coupling is left out, which can move the gradients at and beside Au. In our tests it moved some heavy elements' by next to nothing, and Bi's in Bi₂Se₃ by over half.", "The line was fitted to shifts from −1.47 to +2.45 mm/s, so one outside that range may be further off."], "caution": "Some of these results are doubtful; see the notes after them.", "structure": {"cell": {"a": 3.899, "c": 15.55}, "sites": [["Ba", "1a", 0, 0, 0], ["Ba", "2g", 0, 0, 0.2614], ["Ca", "1b", 0, 0, 0.5], ["Au", "2h", 0.5, 0.5, 0.1304], ["Au", "2h", 0.5, 0.5, 0.4024]], "relaxed_in": "r²SCAN", "starting_structure": "a calculated one from the Alexandria database"}, "values": {"sites": {"Au1": {"isomer_shift_mm_per_s": null, "quadrupole_splitting_mm_per_s": 0.15, "Vzz_1e21_V_per_m2": 1.44, "asymmetry": 0, "Vzz_axis": "along c"}, "Au2": {"isomer_shift_mm_per_s": null, "quadrupole_splitting_mm_per_s": -0.7, "Vzz_1e21_V_per_m2": -6.58, "asymmetry": 0, "Vzz_axis": "along c (towards a neighbouring Au)"}}}, "ground_state": {"method": "r²SCAN", "program": "dft", "energy_above_hull_meV_per_atom": 41, "magnetic_order": "none"}, "notes_on_the_results": {"notes": ["The parameters are for atoms at rest. Velocities are for the γ ray of 77.3 keV. The splitting has the sign of eQVzz, for the ground level's tabulated quadrupole moment Q of +547 mb (Stone, IAEA, INDC(NDS)-0833, 2021). A site's number counts its element's sites in the structure's order.", "At Au1 the isomer shift comes out as +7.55 mm/s.", "At Au1, a coarser mesh of k-points changes the quadrupole splitting by 0.03 mm/s.", "At Au2 the isomer shift comes out as +6.48 mm/s.", "By Löwdin's projections in the DFT code, Au1's d orbitals hold 9.71 electrons, and dxy + dx²−y² − (dxz + dyz)/2 − dz² is +0.01, with z along the axis of Vzz; Au2's d orbitals hold 9.72 electrons, and dxy + dx²−y² − (dxz + dyz)/2 − dz² is 0.00, with z along the axis of Vzz. These counts move charge from anions to cations, so they compare only between sites with like neighbours, and to about 0.03 electron. A positive imbalance makes Vzz more positive, but uneven p orbitals, which aren't counted, often outweigh it.", "The isomer shift is against a source in Pt, from the density at the nucleus by a straight line that is fitted to the measured shifts of 12 sites. It misses those by nearly a fifth of their range, so the shift isn't given as a value."]}, "run_times": {"this_property": ["r²SCAN single point with electric field gradients (8 atoms, 1,734 k-points): 3.2 min on 4 vCPUs (Intel Xeon).", "r²SCAN single point with electric field gradients on a coarser k-mesh as a check (8 atoms, 768 k-points): 36 s on 4 vCPUs (Intel Xeon).", "r²SCAN single point (8 atoms, 392 k-points): 25 s on 4 vCPUs (AMD EPYC).", "Together these used 17 vCPU-minutes."]}}